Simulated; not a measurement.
{"formula": "KCrV2O7", "space_group": "P2/c", "property": "phonon spectrum", "method": {"name": "harmonic phonons by finite displacements in r²SCAN+U", "program": "The DFT code for the forces and phonopy 4.13 for the interpolation, with our own scripts for the force constants and sums", "known_error": "In our tests of r²SCAN on magnetic insulators, mostly with a U, the highest optical frequency at Γ, without any longitudinal shift, was typically 1% from the measured one and at worst 35% (17 crystals), and the entropy, which lacks the spins' part, up to 22% too low (4)."}, "notes": ["The force constants are from frozen waves at 8 distinct wavevectors, on a superlattice that is at least 9 Å across.", "The LO–TO splitting is from Born charges and ε∞ found by perturbation theory with PBEsol+U, on the crystal as relaxed in PBEsol+U, with a U of 2.8 eV on Cr and 2.4 eV on V, so the longitudinal modes and the highest frequency are less sure than the rest.", "On a superlattice under 10 Å across the displacements may be off by 5% or more, since it has few of the long waves on which they rest.", "The sums over the modes are given whether or not the crystal survives to each temperature, and leave out anharmonicity, thermal expansion and the spins' part.", "An instability between the calculated wavevectors could be missed, as could a weak one to a uniform strain.", "The Debye temperature is that of a Debye spectrum with the same mean frequency, and can lie far from the usual one, which rests on the sound waves.", "The dispersion's lines are in the reciprocal axes of the conventional cell, and run from Γ up to the wave that doubles the primitive cell. A point with * is interpolated, which is least sure for the lowest branches, and can make a real mode imaginary. At ζ = 0 the longitudinal modes have their shift for that direction. On a superlattice under 10 Å across, a low mode with * can be off by half or more, as one was in our test of HfVGe.", "Wavevectors q are in the reciprocal axes of the conventional cell.", "The remaining notes are on the crystal's structure and ground state.", "In our tests on oxides, the gap in r²SCAN with a U missed measured ones by 0.5 eV on average, and was about as often too wide as too narrow.", "r²SCAN+U can choose the wrong magnetic order, or give one to a crystal that really has none."], "caution": "The crystal's structure or ground state is in some doubt; see the notes after the results.", "structure": {"cell": {"a": 8.107, "b": 4.846, "c": 6.859, "beta": 101.44}, "sites": [["K", "2e", 0, 0.3966, 0.25], ["Cr", "2b", 0.5, 0.5, 0], ["V", "4g", 0.3237, 0.0023, 0.1225], ["O", "2f", 0.5, 0.7138, 0.25], ["O", "4g", 0.1424, 0.1302, 0.6195], ["O", "4g", 0.2875, 0.3223, 0.0193], ["O", "4g", 0.3842, 0.1594, 0.3869]], "relaxed_in": "r²SCAN+U (U = 1 eV on Cr and 1 eV on V)", "starting_structure": "a calculated one from the Materials Project"}, "values": {"has_imaginary_modes": false, "highest_frequency_cm-1": 1046, "optical_frequencies_at_gamma_cm-1": [87, 90, 105, 111, 116, 128, 132, 136, 145, 149, 174, 191, 195, 205, 205, 214, 217, 220, 252, 255, 261, 262, 277, 285, 287, 290, 304, 312, 320, 333, 351, 355, 361, 364, 400, 411, 418, 428, 436, 484, 485, 493, 495, 500, 507, 515, 535, 553, 556, 567, 588, 622, 622, 659, 704, 774, 797, 803, 806, 987, 1003, 1004, 1046], "frequencies_at_zone_boundary_cm-1": {"q = (1/2, 0, 0)": [39, 42, 62, 78, 88, 100, 104, 119, 129, 139, 144, 145, 152, 174, 193, 195, 197, 202, 213, 227, 236, 251, 251, 257, 259, 277, 286, 286, 295, 302, 312, 317, 334, 351, 355, 362, 364, 400, 413, 418, 426, 436, 484, 485, 493, 496, 501, 508, 515, 536, 553, 556, 566, 601, 622, 631, 663, 700, 777, 796, 802, 807, 1001, 1006, 1045, 1046], "q = (0, 0, 1/2)": [70, 70, 88, 88, 95, 95, 119, 119, 127, 127, 152, 152, 171, 171, 183, 183, 198, 198, 227, 227, 235, 235, 266, 266, 272, 272, 296, 296, 306, 306, 325, 325, 351, 351, 363, 363, 374, 374, 402, 402, 427, 427, 478, 478, 502, 502, 511, 511, 518, 518, 572, 572, 592, 592, 659, 659, 702, 702, 801, 801, 802, 802, 990, 990, 1029, 1029], "q = (1/2, 0, 1/2)": [71, 71, 91, 91, 96, 96, 112, 112, 121, 121, 150, 150, 170, 170, 189, 189, 212, 212, 229, 229, 235, 235, 256, 256, 270, 270, 299, 299, 306, 306, 321, 321, 352, 352, 362, 362, 370, 370, 404, 404, 428, 428, 478, 478, 502, 502, 511, 511, 519, 519, 571, 571, 596, 596, 653, 653, 688, 688, 794, 794, 803, 803, 1010, 1010, 1023, 1023], "q = (1/2, 1/2, 0)": [80, 88, 99, 105, 110, 113, 113, 115, 131, 146, 151, 159, 171, 173, 176, 190, 203, 213, 221, 222, 238, 246, 255, 259, 260, 264, 269, 282, 284, 294, 295, 307, 329, 344, 345, 366, 374, 384, 403, 415, 419, 453, 471, 481, 498, 505, 510, 511, 512, 520, 557, 571, 572, 597, 620, 646, 659, 671, 806, 812, 813, 859, 1010, 1011, 1013, 1020], "q = (0, 1/2, 0)": [82, 86, 93, 107, 110, 110, 119, 125, 130, 139, 146, 162, 175, 183, 186, 190, 201, 214, 222, 223, 238, 243, 251, 251, 256, 257, 258, 283, 295, 300, 300, 307, 329, 338, 346, 367, 372, 386, 402, 419, 420, 451, 471, 481, 500, 508, 509, 511, 512, 520, 556, 568, 572, 597, 629, 648, 657, 669, 806, 812, 814, 864, 991, 1006, 1017, 1031], "q = (0, 1/2, 1/2)": [91, 91, 100, 100, 117, 117, 136, 136, 150, 150, 161, 161, 174, 174, 191, 191, 195, 195, 220, 220, 253, 253, 257, 257, 268, 268, 272, 272, 299, 299, 307, 307, 323, 323, 370, 370, 380, 380, 394, 394, 433, 433, 459, 459, 506, 506, 516, 516, 524, 524, 539, 539, 619, 619, 637, 637, 655, 655, 804, 804, 845, 845, 998, 998, 1024, 1024], "q = (1/2, 1/2, 1/2)": [91, 91, 102, 102, 115, 115, 124, 124, 151, 151, 160, 160, 172, 172, 194, 194, 198, 198, 226, 226, 252, 252, 257, 257, 269, 269, 279, 279, 298, 298, 303, 303, 322, 322, 369, 369, 381, 381, 393, 393, 434, 434, 459, 459, 504, 504, 517, 517, 523, 523, 539, 539, 613, 613, 642, 642, 653, 653, 804, 804, 843, 843, 1011, 1011, 1015, 1015]}, "dispersion_cm-1": {"(ζ, 0, 0)": {"ζ = 0": [0, 0, 0, 87, 91, 105, 116, 128, 132, 136, 145, 149, 150, 174, 191, 195, 205, 205, 214, 217, 221, 252, 255, 261, 262, 277, 285, 287, 290, 304, 312, 320, 334, 351, 355, 362, 364, 400, 411, 418, 428, 436, 484, 485, 493, 495, 500, 508, 515, 535, 553, 556, 567, 599, 621, 629, 659, 704, 776, 797, 803, 806, 1003, 1004, 1041, 1046], "ζ = 1/4*": [25, 28, 40, 85, 87, 104, 109, 125, 128, 137, 146, 149, 151, 174, 192, 195, 198, 205, 214, 221, 231, 251, 256, 257, 260, 277, 286, 286, 292, 303, 313, 318, 334, 351, 355, 362, 364, 400, 412, 418, 427, 436, 484, 485, 493, 496, 500, 508, 515, 535, 553, 556, 567, 600, 622, 630, 661, 702, 776, 797, 802, 807, 1002, 1005, 1043, 1046], "ζ = 1/2": [39, 42, 62, 78, 88, 100, 104, 119, 129, 139, 144, 145, 152, 174, 193, 195, 197, 202, 213, 227, 236, 251, 251, 257, 259, 277, 286, 286, 295, 302, 312, 317, 334, 351, 355, 362, 364, 400, 413, 418, 426, 436, 484, 485, 493, 496, 501, 508, 515, 536, 553, 556, 566, 601, 622, 631, 663, 700, 777, 796, 802, 807, 1001, 1006, 1045, 1046]}, "(0, ζ, 0)": {"ζ = 0": [0, 0, 0, 87, 90, 105, 111, 123, 128, 132, 136, 145, 149, 174, 191, 195, 205, 206, 214, 220, 220, 252, 255, 261, 263, 277, 285, 287, 292, 304, 312, 320, 333, 351, 361, 364, 370, 402, 411, 418, 436, 446, 485, 493, 495, 500, 507, 507, 521, 553, 556, 567, 575, 588, 621, 622, 665, 704, 774, 797, 806, 863, 987, 1004, 1014, 1046], "ζ = 1/4*": [59, 68, 89, 93, 99, 106, 106, 115, 129, 141, 146, 153, 154, 183, 185, 190, 201, 207, 211, 227, 227, 249, 253, 255, 263, 267, 281, 285, 294, 300, 307, 314, 318, 346, 347, 368, 380, 386, 408, 423, 437, 442, 481, 482, 501, 504, 508, 509, 515, 533, 560, 564, 578, 588, 625, 635, 661, 687, 789, 806, 813, 864, 989, 1005, 1015, 1038], "ζ = 1/2": [82, 86, 93, 107, 110, 110, 119, 125, 130, 139, 146, 162, 175, 183, 186, 190, 201, 214, 222, 223, 238, 243, 251, 251, 256, 257, 258, 283, 295, 300, 300, 307, 329, 338, 346, 367, 372, 386, 402, 419, 420, 451, 471, 481, 500, 508, 509, 511, 512, 520, 556, 568, 572, 597, 629, 648, 657, 669, 806, 812, 814, 864, 991, 1006, 1017, 1031]}, "(0, 0, ζ)": {"ζ = 0": [0, 0, 0, 87, 94, 105, 111, 116, 128, 132, 136, 146, 149, 174, 191, 205, 205, 210, 214, 217, 222, 255, 261, 262, 273, 285, 287, 290, 296, 304, 313, 320, 334, 351, 355, 364, 380, 400, 411, 418, 428, 437, 484, 493, 495, 500, 504, 515, 535, 553, 556, 567, 583, 605, 621, 659, 687, 704, 795, 797, 803, 806, 987, 1003, 1004, 1046], "ζ = 1/4*": [36, 50, 86, 89, 98, 105, 108, 117, 117, 139, 140, 147, 150, 175, 183, 198, 203, 206, 216, 219, 233, 244, 254, 266, 277, 281, 289, 301, 307, 310, 317, 322, 342, 343, 354, 358, 386, 389, 404, 417, 421, 435, 481, 486, 497, 502, 506, 514, 524, 536, 559, 578, 584, 598, 641, 661, 693, 704, 796, 799, 803, 805, 988, 995, 1015, 1041], "ζ = 1/2": [70, 70, 88, 88, 95, 95, 119, 119, 127, 127, 152, 152, 171, 171, 183, 183, 198, 198, 227, 227, 235, 235, 266, 266, 272, 272, 296, 296, 306, 306, 325, 325, 351, 351, 363, 363, 374, 374, 402, 402, 427, 427, 478, 478, 502, 502, 511, 511, 518, 518, 572, 572, 592, 592, 659, 659, 702, 702, 801, 801, 802, 802, 990, 990, 1029, 1029]}}, "density_of_states": {"bin_width_cm-1": 100, "percent_of_modes": [7, 18, 19, 14, 9, 13, 7, 2, 4, 1, 5]}, "mean_frequency_cm-1": 399, "mean_frequency_by_element_cm-1": {"K": 109, "Cr": 313, "V": 366, "O": 462}, "debye_temperature_of_the_mean_frequency_K": 765, "widest_gap_cm-1": 123, "branch_groups": [{"branches": 58, "range_cm-1": [0, 705], "kinetic_energy_percent": {"O": 62, "V": 18, "Cr": 10, "K": 10}}, {"branches": 4, "range_cm-1": [774, 864], "kinetic_energy_percent": {"O": 79, "V": 20}}, {"branches": 4, "range_cm-1": [987, 1046], "kinetic_energy_percent": {"O": 74, "V": 26}}], "zero_point_energy_meV_per_atom": 74.2, "vibrational_free_energy_meV_per_atom": {"50 K": 74, "100 K": 73, "200 K": 64, "298 K": 49, "600 K": -33, "1000 K": -195}, "vibrational_entropy_J_per_K_mol_atoms": {"50 K": 1.1, "100 K": 4.3, "200 K": 11.8, "298 K": 18.3, "600 K": 32.7, "1000 K": 44.7}, "isochoric_heat_capacity_J_per_K_mol_atoms": {"50 K": 2.6, "100 K": 7.3, "200 K": 14.3, "298 K": 18.2, "600 K": 22.6, "1000 K": 24.0}, "isochoric_specific_heat_at_298_K_J_per_g_K": 0.655, "mean_on_site_force_constant_N_per_m": {"K": 30, "Cr": 358, "V": 626, "O": 257}, "rms_displacement_along_one_axis_at_298_K_Å": {"K": 0.136, "Cr": 0.067, "V": 0.07, "O": 0.088}, "rms_displacement_along_one_axis_at_0_K_Å": {"K": 0.065, "Cr": 0.037, "V": 0.038, "O": 0.057}, "rms_displacement_by_axis_at_298_K_Å": {"K": {"a": 0.146, "b": 0.129, "c": 0.13}, "Cr": {"a": 0.08, "b": 0.059, "c": 0.059}, "V": {"a": 0.077, "b": 0.069, "c": 0.066}, "O": {"a": 0.095, "b": 0.084, "c": 0.086}}}, "ground_state": {"method": "r²SCAN+U", "program": "dft", "energy_above_hull_meV_per_atom": 2, "magnetic_order": "ferromagnetic", "kind_of_order_is_decided_in_this_method": false}, "notes_on_the_results": {"notes": ["The optical frequencies at Γ are without the shift of the longitudinal modes, which takes none above the highest.", "The zone's boundary is listed only where a wave doubles the cell. The softest mode there has 41% of its kinetic energy on O, 37% on V and 21% on Cr, and moves the atoms mostly along c.", "The forces are those of its calculated ferromagnetic order at 0 K.", "The remaining notes are on the crystal's structure and ground state.", "The magnetic order is undecided, since the lowest states are too close to rank with confidence."]}, "run_times": {"this_property": ["r²SCAN+U single point, 162 runs (spin-polarised): from 13 s (22 atoms, 96 k-points) to 3.4 min (44 atoms, 48 k-points) on 16 vCPUs, summing to 2.7 h.", "PBEsol+U single point, 2 runs (22 atoms, spin-polarised): 12 s (36 k-points) and 34 s (150 k-points) on 4 vCPUs.", "PBEsol+U relaxation (22 atoms, 36 k-points, spin-polarised, 6 steps): 26 s on 4 vCPUs (Intel Xeon 6975P-C).", "PBEsol+U single point with band energies, 2 runs (22 atoms, 150 k-points, spin-polarised): 47 s (bands at 71 k-points) and 2.1 min (bands at 95 k-points) on 4 vCPUs.", "PBEsol+U DFPT permittivity and Born charges with their ground state (22 atoms, 60 k-points, spin-polarised): 4.4 min on 16 vCPUs (AMD EPYC).", "phonopy, phonon spectrum and thermal properties from given force constants (22 atoms): 6 s on 4 vCPUs (AMD EPYC).", "phonopy, phonon density of states from given force constants (22 atoms): 3 s on 4 vCPUs (AMD EPYC).", "phonopy, phonon dispersion from given force constants (22 atoms): 2 s on 4 vCPUs (AMD EPYC).", "Together these used 45 vCPU-hours."]}}